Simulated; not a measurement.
{"formula": "Zr6Rh2N", "space_group": "C2/m", "property": "Bader charges", "method": {"name": "r²SCAN, with Bader's analysis of the density", "program": "our DFT code", "known_error": "In our tests on over 100 crystals, our DFT code's and VASP's mean charges of an element differed by 0.01 e in the median, and by about 0.3 e at most, in perchlorates, where our DFT code's match a calculation with all the electrons."}, "notes": ["Sites are numbered by element in the order of the structure's list, and are given only where an element's atoms differ by 0.05 e or more.", "A Bader charge is not an oxidation state: in a salt it's usually smaller, and in an alloy it also counts how the atoms share the space.", "Our own script averages the atoms' charges, and gives any maximum of the density on a bond between two like atoms of a non-metal or metalloid to those atoms.", "Electrons between the atoms, as in an electride, count as an atom's unless the density has a maximum there."], "structure": {"cell": {"a": 11.229, "b": 3.344, "c": 9.028, "beta": 90.09}, "sites": [["Zr", "4i", 0.0649, 0, 0.7642], ["Zr", "4i", 0.3679, 0, 0.5557], ["Zr", "4i", 0.3688, 0, 0.9406], ["Rh", "4i", 0.2404, 0, 0.2667], ["N", "2a", 0, 0, 0]], "relaxed_in": "r²SCAN", "starting_structure": "a calculated one from the Alexandria database"}, "values": {"mean_charges_e": {"Zr": 1.1, "Rh": -2.3, "N": -1.98}, "charges_of_unlike_sites_e": {"Zr1": 1.09, "Zr2": 0.85, "Zr3": 1.35}, "mean_basin_volumes_Å3": {"Zr": 17.4, "Rh": 26.2, "N": 12.5}}, "ground_state": {"method": "r²SCAN", "program": "our DFT code", "energy_above_hull_meV_per_atom": 10, "magnetic_order": "none"}, "run_times": {"this_property": ["Our DFT code, r²SCAN single point with Bader charges (9 atoms, 576 k-points): 12 s on 16 vCPUs (AMD EPYC)."]}}